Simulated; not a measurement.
{"material": "amorphous Sn₅₇Ga₃₄In₉ oxide", "family": "amorphous oxide semiconductors", "design": {"base": "Sn", "second": "In", "second_percent": 9, "third": "Ga", "third_percent": 34, "fourth": null, "fourth_percent": 0}, "nominal_atomic_percent": {"Ga": 12.21, "In": 3.23, "O": 64.09, "Sn": 20.47}, "method": "One cell of this glass, which learned potentials quenched from the melt and DFT then relaxed. One cell's values scatter about the glass's. Springs kept the hot anions from pairing. So fast a quench leaves more disorder than a real glass has, and the composition may really crystallise or unmix. VASP then calculated the cells in r²SCAN+rVV10 at one k-point, without spin. A cell counts as relaxed if no force is over 0.15 eV/Å. A learned potential proposes how the ions follow a strain or a field, and directions in which it slides are pinned. That can leave one cell's modulus a fifth too high. The moduli are Voigt's averages, an upper bound. Neighbours are counted within 1.32 times the cation's usual distance to its three nearest anions, and their means are over the cations. The mean bond length averages each kind of bond's median. The formation energy is from the elements' crystals and molecules, whose runs had their own cutoff and k-meshes, with no correction. The electrons' responses are plain r²SCAN's. The spectrum is of independent electrons on a finer mesh, with the empty bands raised by HSE06's shift. Tauc's line is fitted where α is 30,000 to 200,000 per cm, and no gap is given where it ends well below the cells' lowest transitions. The index is at 633 nm, from ε∞ in a finite field, with that spectrum's dispersion.", "check_against_measurements": {"summary": "Against measurements on dense films and bulk glasses of oxides and oxynitrides, this method's mean error, and its root-mean-square error in a change, were: density 1% low and 5% (45 cases); Young's modulus 18% low and 21% (29 cases); index 1% high and 3% (34 cases); dielectric constant κ 3% low and 37% (76 cases); Tauc gap 13% low and 23% (31 cases, and 1 with no value). Over amorphous materials of all sorts, they were 1% high and 2% for 50 bond lengths, and 1% high and 13% for 53 coordination numbers. No formation energy or thermal conductivity was compared.", "properties": {"density": {"bar": "met", "least_change_taken_as_resolved": "12%"}, "Young's modulus": {"bar": "missed, with an error in a change of 21% (23% among films), against a bar of 11% and 64% for predicting no change", "least_change_taken_as_resolved": "26%"}, "refractive index": {"bar": "missed, with an error in a change of 4.1% among films, against a bar of 3.5% and 19% for predicting no change", "least_change_taken_as_resolved": "7%"}, "dielectric constant κ": {"bar": "missed, with an error in a change of 37% (45% among films), against a bar of 15% and 90% for predicting no change", "least_change_taken_as_resolved": "57%"}, "mean bond length": {"bar": "missed, with an error in a change of 2.7% among films, against a bar of 2% and 22% for predicting no change", "least_change_taken_as_resolved": "4%"}, "mean coordination number": {"bar": "missed, with an error in a change of 13% (15% among films), against a bar of 10% and 69% for predicting no change", "least_change_taken_as_resolved": "17%"}}}, "atoms_in_the_cell": {"Ga": 12, "In": 4, "O": 66, "Sn": 21}, "density_g_per_cm3": 6.322, "youngs_modulus_gpa": 136.586, "mean_coordination": 5.432, "mean_bond_length_angstrom": 2.033, "formation_energy_ev_per_atom": -1.821, "bulk_modulus_gpa": 114.709, "shear_modulus_gpa": 52.471, "failures": [], "structure_from_the_learned_potential": {"cubic_cell_side_angstrom": 10.863, "positions_angstrom": {"Ga": [[6.4, 6.638, 5.068], [8.098, 8.644, 6.777], [8.096, 4.396, 10.045], [1.71, 4.051, 7.265], [3.548, 9.538, 0.358], [4.301, 2.582, 8.658], [3.801, 4.707, 3.448], [0.19, 8.31, 6.551], [7.938, 2.739, 1.548], [4.406, 7.443, 2.923], [4.905, 4.009, 6.357], [3.156, 2.039, 4.507]], "In": [[5.23, 10.143, 8.7], [2.159, 10.052, 3.178], [9.525, 7.832, 3.434], [0.402, 4.355, 9.923]], "O": [[6.536, 10.179, 3.099], [4.41, 3.415, 4.694], [5.839, 9.518, 0.021], [5.486, 7.002, 1.436], [0.803, 0.574, 2.379], [2.001, 1.232, 5.652], [0.474, 10.008, 5.799], [7.729, 7.437, 9.542], [1.798, 10.159, 0.006], [4.748, 6.349, 9.119], [5.408, 5.745, 6.452], [5.417, 5.734, 3.674], [5.743, 2.691, 7.429], [3.025, 9.262, 4.844], [7.935, 3.121, 6.062], [6.408, 8.735, 7.617], [9.664, 8.927, 10.585], [4.018, 0.593, 3.744], [1.972, 5.34, 8.639], [6.904, 0.609, 8.777], [9.679, 8.518, 7.777], [4.183, 0.445, 0.872], [6.771, 5.09, 0.351], [9.392, 3.273, 8.991], [9.168, 0.898, 7.693], [3.672, 8.894, 9.468], [1.23, 4.585, 0.983], [10.578, 0.635, 10.356], [1.872, 8.249, 7.444], [8.14, 1.7, 3.09], [7.473, 4.908, 8.356], [4.32, 4.391, 1.699], [4.445, 3.529, 10.213], [9.548, 5.481, 10.538], [0.802, 7.213, 10.254], [3.68, 8.984, 2.115], [1.229, 0.19, 7.955], [1.999, 4.87, 5.545], [7.979, 4.181, 2.724], [10.318, 5.832, 7.938], [2.82, 6.309, 3.057], [2.656, 2.9, 2.912], [10.741, 6.164, 2.751], [2.1, 2.137, 0.489], [9.44, 9.783, 2.593], [7.684, 6.859, 6.495], [5.933, 2.167, 1.736], [9.461, 4.909, 5.244], [0.909, 8.551, 2.06], [5.371, 8.14, 4.464], [6.795, 0.285, 5.473], [8.275, 7.473, 1.559], [0.049, 3.189, 6.663], [1.369, 2.823, 8.892], [9.601, 1.248, 5.007], [4.396, 10.474, 6.723], [7.828, 6.661, 3.904], [9.831, 2.695, 1.026], [3.071, 6.673, 0.22], [8.641, 9.159, 5.111], [3.736, 0.91, 9.105], [7.548, 2.653, 10.599], [0.058, 3.456, 3.671], [7.973, 0.039, 0.493], [3.428, 3.411, 7.276], [0.016, 7.315, 5.065]], "Sn": [[3.987, 2.503, 1.116], [1.714, 1.005, 9.712], [6.428, 6.641, 8.084], [0.046, 1.132, 6.527], [7.276, 1.462, 6.999], [7.716, 8.779, 0.214], [0.432, 5.399, 4.531], [8.361, 10.786, 3.995], [8.996, 3.16, 4.262], [8.799, 1.312, 9.753], [2.563, 7.186, 9.107], [0.752, 2.706, 1.931], [6.103, 0.228, 1.388], [9.184, 4.372, 7.21], [9.808, 7.177, 9.406], [10.816, 10.07, 1.006], [1.394, 6.584, 1.437], [5.078, 10.096, 4.782], [2.413, 10.129, 6.56], [4.769, 5.522, 0.1], [7.092, 5.941, 2.204]]}}, "structure_relaxed_by_dft": {"cubic_cell_side_angstrom": 10.837, "positions_angstrom": {"Ga": [[6.388, 6.625, 5.069], [8.082, 8.629, 6.755], [8.08, 4.39, 10.023], [1.725, 4.014, 7.215], [3.554, 9.505, 0.362], [4.3, 2.569, 8.652], [3.742, 4.692, 3.488], [0.193, 8.28, 6.528], [7.868, 2.747, 1.543], [4.38, 7.417, 2.946], [4.936, 3.983, 6.344], [3.162, 2.037, 4.507]], "In": [[5.223, 10.121, 8.678], [2.145, 10.032, 3.183], [9.52, 7.814, 3.416], [0.412, 4.355, 9.868]], "O": [[6.518, 10.147, 3.094], [4.452, 3.382, 4.678], [5.797, 9.493, 0.027], [5.471, 6.999, 1.437], [0.792, 0.577, 2.374], [2.0, 1.231, 5.651], [0.478, 9.982, 5.769], [7.695, 7.433, 9.521], [1.793, 10.114, 0.012], [4.73, 6.33, 9.104], [5.383, 5.739, 6.453], [5.375, 5.734, 3.683], [5.767, 2.682, 7.45], [3.025, 9.234, 4.84], [7.902, 3.127, 6.034], [6.373, 8.71, 7.577], [9.634, 8.91, 10.563], [4.015, 0.589, 3.729], [1.971, 5.324, 8.581], [6.919, 0.574, 8.758], [9.661, 8.512, 7.764], [4.157, 0.457, 0.889], [6.754, 5.073, 0.365], [9.37, 3.271, 8.955], [9.171, 0.901, 7.678], [3.657, 8.875, 9.427], [1.227, 4.565, 0.962], [10.553, 0.629, 10.335], [1.88, 8.213, 7.416], [8.109, 1.696, 3.08], [7.452, 4.906, 8.335], [4.291, 4.397, 1.723], [4.42, 3.527, 10.209], [9.532, 5.482, 10.515], [0.81, 7.196, 10.217], [3.663, 8.959, 2.127], [1.222, 0.168, 7.944], [2.044, 4.799, 5.449], [7.945, 4.183, 2.732], [10.292, 5.842, 7.914], [2.766, 6.298, 3.059], [2.636, 2.901, 2.917], [10.691, 6.13, 2.712], [2.085, 2.126, 0.487], [9.404, 9.766, 2.568], [7.689, 6.828, 6.492], [5.909, 2.178, 1.746], [9.46, 4.907, 5.222], [0.892, 8.521, 2.069], [5.364, 8.128, 4.481], [6.793, 0.28, 5.464], [8.258, 7.453, 1.548], [0.052, 3.193, 6.634], [1.369, 2.796, 8.855], [9.582, 1.251, 4.993], [4.392, 10.482, 6.709], [7.815, 6.663, 3.899], [9.768, 2.682, 1.0], [3.064, 6.659, 0.224], [8.646, 9.139, 5.094], [3.736, 0.892, 9.101], [7.497, 2.644, 10.554], [0.048, 3.442, 3.638], [7.931, 0.042, 0.492], [3.443, 3.379, 7.244], [0.053, 7.286, 5.033]], "Sn": [[3.958, 2.512, 1.141], [1.713, 0.986, 9.692], [6.407, 6.632, 8.069], [0.059, 1.13, 6.507], [7.286, 1.452, 6.987], [7.683, 8.767, 0.224], [0.455, 5.379, 4.482], [8.346, 10.763, 3.979], [8.97, 3.157, 4.246], [8.785, 1.321, 9.743], [2.577, 7.158, 9.077], [0.724, 2.697, 1.901], [6.071, 0.234, 1.401], [9.155, 4.389, 7.18], [9.783, 7.181, 9.388], [10.789, 10.041, 1.005], [1.381, 6.565, 1.423], [5.072, 10.076, 4.778], [2.416, 10.095, 6.555], [4.757, 5.506, 0.118], [7.066, 5.94, 2.21]]}}, "run_times": ["melt and quench on the learned potential PET-MAD-S 1.6 (with VASP's single points, to correct its pressure), 6 runs (103 atoms): 2,635 to 5,562 s each on 16 vCPUs (AMD EPYC, Intel Xeon).", "r²SCAN+rVV10 relaxation in VASP, 6 runs (103 atoms): 642 to 2,393 s each on 16 vCPUs (AMD EPYC, Intel Xeon).", "r²SCAN response to a field in VASP, 4 runs (103 atoms): 1,436 to 3,175 s each on 16 vCPUs (AMD EPYC, Intel Xeon).", "r²SCAN response to a field in VASP (again, by damped steps, as the Born charges had missed their sum rule) (103 atoms): 7,288 s on 16 vCPUs (AMD EPYC).", "r²SCAN+rVV10 force constants in VASP, 4 runs (103 atoms): 1,335 to 2,257 s each on 16 vCPUs (AMD EPYC, Intel Xeon).", "r²SCAN+rVV10 elastic constants in VASP, 6 runs (103 atoms): 2,229 to 10,224 s each on 16 vCPUs (AMD EPYC, Intel Xeon).", "HSE06 levels in VASP, 4 runs (103 atoms): 223 to 435 s each on 16 vCPUs (AMD EPYC, Intel Xeon).", "r²SCAN optical spectrum in VASP, 4 runs (103 atoms): 1,270 to 2,138 s each on 16 vCPUs (AMD EPYC, Intel Xeon)."]}